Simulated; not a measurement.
{"formula": "SrTiTeO6", "space_group": "P312", "property": "refractive index and optical absorption", "method": {"name": "r²SCAN by independent particles, moved to HSE06's gap, without excitons, local fields, phonons or spin–orbit coupling", "program": "dft", "known_error": "In our tests on 54 crystals with direct gaps over 1.2 eV, it missed the refractive index measured below the gap by 3% on average, while Abbe numbers were about a quarter too high, and absorption near the edge was often only half the measured."}, "notes": ["If p, d or f levels of Te form a band edge, spin–orbit coupling mixes them, which can brighten a weak or forbidden transition, though not one that parity forbids, and can shrink the spread between polarisations.", "The onsets share the error of HSE06's gap. In our tests on 35 oxides of early transition metals to which it gave over 4 eV, HSE06's gap was always wider than the measured one, mostly an edge of absorption, by 1.0 eV on average.", "The remaining notes are on the crystal's structure and ground state.", "In a wide-gap oxide of Ti, V, Nb, Ta, Mo or W, the gap in r²SCAN is typically 0 to 15% below the measured edge of absorption, by our tests."], "structure": {"cell": {"a": 5.198, "c": 5.355}, "sites": [["Sr", "1a", 0, 0, 0], ["Ti", "1d", "1/3", "2/3", 0.5], ["Te", "1f", "2/3", "1/3", 0.5], ["O", "6l", 0.3852, 0.006, 0.7019]], "relaxed_in": "r²SCAN", "starting_structure": "a calculated one, made by putting other elements into a structure from the Materials Project or the Crystallography Open Database and relaxing it with the learned potential PET-OMat"}, "values": {"refractive_index_at_long_wavelengths": 1.91, "electronic_permittivity": 3.63, "refractive_index_at_589_nm": 1.95, "refractive_index_at_589_nm_by_polarisation": {"across c": 1.99, "along c": 1.86}, "birefringence_at_long_wavelengths": 0.11, "birefringence_at_589_nm": 0.123, "abbe_number": 31, "onset_of_direct_absorption_at_1_per_μm_eV": 4.84, "onset_above_band_gap_eV": 0.54, "onset_of_direct_absorption_at_10_per_μm_eV": 5.21, "direct_absorption_at_589_nm_per_μm": 0, "efficiency_of_an_ideal_solar_cell_0.5_μm_thick_by_direct_absorption_percent": 0.0}, "ground_state": {"method": "r²SCAN", "program": "dft", "energy_above_hull_meV_per_atom": 0, "magnetic_order": "none"}, "notes_on_the_results": {"notes": ["Every transition is moved up by 1.23 eV, which makes the least direct gap 4.49 eV, as in HSE06. The band gap in HSE06 is 4.30 eV, and without phonons nothing is absorbed between the two.", "The transition across r²SCAN's least direct gap, at Γ, is weak: its Kane energy 2|p|²/m is 0.03 eV, as a mean over polarisations (0.00 across c and 0.10 along c). The first transition at that point whose mean Kane energy is 1 eV or more lies 0.78 eV higher.", "Direct absorption that is under 1 per μm, but can still matter in a thick piece, begins at the least direct gap of 4.49 eV.", "Some polarisation reaches 1 per μm at 4.82 eV, and at 4.91 eV all of them do, a spread of 0.09 eV. By axis, it is first reached at 4.82 eV across c and 4.91 eV along c.", "Up to 11 eV, the mean ε₂, smoothed, has peaks of 4.2 at 5.8 eV, 5.7 at 8.3 eV and 4.4 at 9.7 eV."]}, "run_times": {"this_property": ["HSE06 single point (9 atoms, 4×4×4 k-mesh): 9 s on 16 vCPUs (AMD EPYC).", "r²SCAN single point with independent-particle optics, 2 runs (9 atoms, 150 k-points): 13 s (1 k-point for the optics, 25 empty bands) and 8.0 min (38 empty bands) on 4 vCPUs (AMD EPYC).", "Together these used 35 vCPU-minutes."]}}